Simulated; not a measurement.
{"material": "amorphous Ca₀.₇Al₀.₃O₀.₉₉N₀.₁₁ on GaN", "family": "amorphous insulators on GaN and silicon carbide", "design": {"channel": "GaN", "host": "Ca", "guest": "Al", "share": 0.3, "nitrogen": 0.1}, "what": "one cell of amorphous Ca₀.₇Al₀.₃O₀.₉₉N₀.₁₁", "formula": "Al16Ca38N6O53", "method": "Quenched from the melt with the learned potential PET-MAD, which also gave the vibrations, and relaxed with its cell in r²SCAN (our DFT code). The gap with vibrations is from one snapshot, so its difference from the gap at rest is noisy. A gap is at Γ. It passes over one filled level for every 20 anions, and up to as many empty ones that are spread over fewer than ten atoms. The optical permittivity is from r²SCAN in VASP.", "check_against_measurements": {"summary": "Barriers for holes were compared with 18 photoemission values from three groups, mostly of simple oxides on GaN. A change of insulator within one group's values was 0.63 eV off, against 1.03 eV for predicting no change, but among the metal oxides alone it was hardly better than predicting no change. Barriers for electrons failed the same check (1.6 eV off, no better than no change), and oxynitrides, the interface's own dipole and the other properties are unchecked.", "properties": {"barrier for holes": {"bar": "missed, with an error in a change of 0.63 eV, where 0.5 was allowed and predicting no change gives 1.03", "least_change_taken_as_resolved": "0.65 eV"}}, "failed": {"barrier for electrons": "an error in a change of 1.63 eV, against a bar of 0.50 and 1.60 for predicting no change"}}, "known_limit": "Against 12 measured cases on GaN and SiC, ten of this method's conduction edges were within about 0.8 eV, as often high as low. MgO's was about 3 eV too low, and that of an oxide of Al and Ti 1.5 eV too high. So a change in the barrier for electrons between insulators was no better than predicting none.", "caveats": ["By our own rule, a cell is partly crystallised if its cations' strongest Bragg peak is over half a perfect crystal's. Glassy ones have 0.15 to 0.4 of it, and some lie between.", "The hybrid's gaps of these glasses can miss those of real films by about 2 eV either way. Silica's is 9.9 eV against a measured 8.9 (Afanas'ev and Stesmans, 2000), and MgO's barriers on GaN are 2.3 eV for holes and 0.1 for electrons, against a measured 1.2 and 2.8 (Supardan and colleagues, 2019)."], "quench_ps": 14.4, "partly_crystallised": false, "gap_ev": {"r2scan": 2.692, "hse06": 3.479, "dielectric_dependent_pbe0": 4.713, "dielectric_dependent_pbe0_with_vibrations": 4.842}, "cations": {"Al": {"anions_around": 4.0, "median_bond_angstrom": 1.793}, "Ca": {"anions_around": 5.263, "median_bond_angstrom": 2.363}}, "largest_force_left_ev_angstrom": 0.033, "structure_from_learned_potential": {"lattice_angstrom": [[11.911, 0.0, 0.0], [0.0, 11.911, 0.0], [0.0, 0.0, 11.911]], "sites_fractional": [["O", 0.9151, 0.9463, 0.8777], ["O", 0.4852, 0.9573, 0.5566], ["O", 0.8554, 0.135, 0.6682], ["Ca", 0.3488, 0.9163, 0.6804], ["O", 0.0679, 0.2703, 0.3233], ["Ca", 0.9212, 0.894, 0.1979], ["Ca", 0.9614, 0.2931, 0.6038], ["Ca", 0.732, 0.6838, 0.2679], ["Ca", 0.2426, 0.1911, 0.2936], ["Ca", 0.4013, 0.2884, 0.0904], ["Ca", 0.4339, 0.1717, 0.8123], ["O", 0.3044, 0.2554, 0.9294], ["N", 0.8215, 0.2703, 0.4643], ["O", 0.4143, 0.0241, 0.9476], ["O", 0.4675, 0.8262, 0.811], ["Ca", 0.3454, 0.4395, 0.8762], ["Al", 0.2409, 0.1401, 0.6008], ["Ca", 0.0298, 0.5085, 0.4569], ["O", 0.312, 0.5958, 0.9638], ["Ca", 0.8897, 0.2267, 0.2825], ["O", 0.5369, 0.0736, 0.3203], ["Al", 0.2661, 0.4059, 0.5915], ["Al", 0.6273, 0.8044, 0.0961], ["Ca", 0.6054, 0.6981, 0.7385], ["O", 0.3972, 0.7715, 0.3784], ["O", 0.8884, 0.6078, 0.5342], ["O", 0.6212, 0.9064, 0.9849], ["Ca", 0.1012, 0.5116, 0.7524], ["Al", 0.7033, 0.3522, 0.4115], ["Ca", 0.162, 0.2457, 0.7817], ["O", 0.6933, 0.8678, 0.6401], ["O", 0.7293, 0.4988, 0.377], ["Al", 0.5171, 0.9455, 0.8795], ["O", 0.5637, 0.1738, 0.1086], ["N", 0.2827, 0.0219, 0.1824], ["O", 0.2931, 0.4962, 0.7085], ["Ca", 0.2328, 0.0442, 0.9856], ["O", 0.118, 0.6704, 0.5023], ["Al", 0.079, 0.3717, 0.2169], ["N", 0.6796, 0.6616, 0.0752], ["O", 0.3168, 0.2701, 0.6315], ["Al", 0.7989, 0.1324, 0.53], ["N", 0.2091, 0.3482, 0.1368], ["O", 0.4292, 0.2749, 0.2794], ["Ca", 0.6954, 0.3354, 0.0789], ["Ca", 0.9224, 0.5552, 0.1653], ["Ca", 0.2292, 0.5571, 0.1246], ["Al", 0.5915, 0.4384, 0.8794], ["Al", 0.7682, 0.6145, 0.961], ["N", 0.2687, 0.0859, 0.4654], ["O", 0.236, 0.7713, 0.6704], ["O", 0.093, 0.152, 0.6267], ["Ca", 0.0903, 0.7215, 0.3246], ["O", 0.8583, 0.0166, 0.4494], ["Ca", 0.514, 0.4708, 0.6289], ["Ca", 0.46, 0.9945, 0.1286], ["O", 0.119, 0.4066, 0.5879], ["O", 0.0813, 0.5193, 0.2621], ["Ca", 0.9786, 0.7639, 0.9052], ["Ca", 0.354, 0.6727, 0.7892], ["O", 0.7752, 0.7074, 0.8428], ["O", 0.0939, 0.1809, 0.9526], ["Ca", 0.4818, 0.181, 0.4943], ["Ca", 0.7054, 0.073, 0.0422], ["Ca", 0.7483, 0.8967, 0.8231], ["Al", 0.3803, 0.733, 0.2366], ["Ca", 0.3084, 0.6554, 0.5189], ["O", 0.5244, 0.409, 0.0117], ["O", 0.9155, 0.7166, 0.2561], ["O", 0.7326, 0.4697, 0.92], ["O", 0.2369, 0.7665, 0.1991], ["Ca", 0.4551, 0.4489, 0.3447], ["O", 0.5613, 0.3288, 0.7854], ["Al", 0.7483, 0.5883, 0.4957], ["O", 0.6773, 0.287, 0.2721], ["Ca", 0.7131, 0.0077, 0.3264], ["O", 0.1312, 0.4008, 0.9006], ["O", 0.0817, 0.9094, 0.3038], ["Ca", 0.5454, 0.7835, 0.5009], ["O", 0.7934, 0.216, 0.9578], ["O", 0.8415, 0.0695, 0.1746], ["O", 0.9359, 0.4064, 0.7514], ["Ca", 0.4882, 0.6037, 0.0411], ["Ca", 0.9913, 0.0189, 0.7179], ["O", 0.7081, 0.7231, 0.4435], ["O", 0.4828, 0.796, 0.145], ["Al", 0.555, 0.2036, 0.2535], ["O", 0.3963, 0.5861, 0.2155], ["Ca", 0.3773, 0.9645, 0.3792], ["O", 0.5686, 0.3523, 0.476], ["O", 0.3418, 0.4691, 0.4844], ["O", 0.9166, 0.5938, 0.984], ["O", 0.0234, 0.6854, 0.7403], ["O", 0.2752, 0.0793, 0.7372], ["Ca", 0.8475, 0.8242, 0.5278], ["Al", 0.1768, 0.9113, 0.1865], ["Ca", 0.069, 0.0177, 0.4567], ["Al", 0.6077, 0.9922, 0.6369], ["O", 0.6549, 0.1028, 0.5486], ["Al", 0.0955, 0.753, 0.6268], ["O", 0.4651, 0.6668, 0.6167], ["N", 0.5961, 0.0415, 0.7847], ["Ca", 0.9541, 0.0801, 0.0102], ["O", 0.0792, 0.9242, 0.0696], ["O", 0.5171, 0.5561, 0.8337], ["Ca", 0.8514, 0.5697, 0.719], ["Ca", 0.7172, 0.2078, 0.7774], ["Al", 0.1738, 0.3001, 0.9995], ["O", 0.0226, 0.8795, 0.5931], ["O", 0.7047, 0.8691, 0.2048], ["Ca", 0.9247, 0.3818, 0.9345], ["O", 0.9417, 0.3656, 0.1443], ["O", 0.6834, 0.5574, 0.6243]]}, "structure_after_r2scan": {"lattice_angstrom": [[11.972, 0.026, 0.105], [0.026, 11.657, 0.031], [0.105, 0.031, 12.039]], "sites_fractional": [["O", 0.9131, 0.9454, 0.8806], ["O", 0.484, 0.957, 0.5581], ["O", 0.8516, 0.1281, 0.666], ["Ca", 0.348, 0.9142, 0.6804], ["O", 0.0681, 0.2851, 0.3313], ["Ca", 0.9297, 0.904, 0.2058], ["Ca", 0.959, 0.2935, 0.6043], ["Ca", 0.7305, 0.6901, 0.2669], ["Ca", 0.2436, 0.1987, 0.2983], ["Ca", 0.3991, 0.2778, 0.0886], ["Ca", 0.4295, 0.1739, 0.8057], ["O", 0.3007, 0.2549, 0.9286], ["N", 0.8203, 0.2725, 0.4659], ["O", 0.4151, 0.0289, 0.947], ["O", 0.4658, 0.8277, 0.8099], ["Ca", 0.3452, 0.4406, 0.8789], ["Al", 0.2385, 0.139, 0.6045], ["Ca", 0.0425, 0.4979, 0.4525], ["O", 0.3141, 0.6008, 0.9649], ["Ca", 0.8916, 0.2315, 0.2855], ["O", 0.5325, 0.0717, 0.3243], ["Al", 0.2692, 0.4047, 0.5955], ["Al", 0.6275, 0.8041, 0.0918], ["Ca", 0.6058, 0.6984, 0.7369], ["O", 0.4037, 0.7674, 0.3776], ["O", 0.8925, 0.5889, 0.527], ["O", 0.6199, 0.9048, 0.9789], ["Ca", 0.1018, 0.5135, 0.7523], ["Al", 0.6996, 0.35, 0.4119], ["Ca", 0.157, 0.2518, 0.7819], ["O", 0.6928, 0.864, 0.6403], ["O", 0.7191, 0.5002, 0.3743], ["Al", 0.5165, 0.9481, 0.877], ["O", 0.5666, 0.1693, 0.1129], ["N", 0.2868, 0.0311, 0.1836], ["O", 0.2947, 0.4955, 0.7107], ["Ca", 0.2326, 0.0482, 0.9839], ["O", 0.1204, 0.6704, 0.5006], ["Al", 0.0802, 0.3764, 0.2153], ["N", 0.6817, 0.6586, 0.076], ["O", 0.3195, 0.267, 0.6379], ["Al", 0.7992, 0.1303, 0.5285], ["N", 0.2093, 0.3473, 0.1363], ["O", 0.4273, 0.2783, 0.2758], ["Ca", 0.6907, 0.3293, 0.0785], ["Ca", 0.9203, 0.5595, 0.1637], ["Ca", 0.2315, 0.562, 0.1249], ["Al", 0.5898, 0.4358, 0.8789], ["Al", 0.7663, 0.6103, 0.959], ["N", 0.2679, 0.0871, 0.4687], ["O", 0.2315, 0.7682, 0.6729], ["O", 0.0911, 0.154, 0.6299], ["Ca", 0.0889, 0.7219, 0.3246], ["O", 0.8617, 0.0157, 0.4446], ["Ca", 0.5176, 0.4671, 0.6286], ["Ca", 0.4605, 0.9932, 0.1248], ["O", 0.123, 0.4026, 0.5942], ["O", 0.0817, 0.5268, 0.2568], ["Ca", 0.9684, 0.7577, 0.8984], ["Ca", 0.3552, 0.6729, 0.7894], ["O", 0.7744, 0.7046, 0.841], ["O", 0.0891, 0.1875, 0.951], ["Ca", 0.4805, 0.1721, 0.4958], ["Ca", 0.7107, 0.0607, 0.0559], ["Ca", 0.7474, 0.9002, 0.8197], ["Al", 0.383, 0.7313, 0.2374], ["Ca", 0.3099, 0.6565, 0.521], ["O", 0.521, 0.4035, 0.0087], ["O", 0.9134, 0.7223, 0.257], ["O", 0.73, 0.4643, 0.9179], ["O", 0.2409, 0.7696, 0.2035], ["Ca", 0.4574, 0.4506, 0.346], ["O", 0.5619, 0.3276, 0.783], ["Al", 0.752, 0.5855, 0.4913], ["O", 0.6756, 0.2836, 0.2743], ["Ca", 0.7113, 0.012, 0.3302], ["O", 0.1329, 0.4098, 0.9036], ["O", 0.0873, 0.9147, 0.3071], ["Ca", 0.5485, 0.7827, 0.4996], ["O", 0.7923, 0.2086, 0.9611], ["O", 0.8469, 0.0756, 0.1798], ["O", 0.9398, 0.4009, 0.7557], ["Ca", 0.4881, 0.6026, 0.041], ["Ca", 0.9934, 0.0183, 0.7218], ["O", 0.7157, 0.7266, 0.4427], ["O", 0.4842, 0.7941, 0.1431], ["Al", 0.5519, 0.2027, 0.2554], ["O", 0.3971, 0.5826, 0.2135], ["Ca", 0.3735, 0.9639, 0.3757], ["O", 0.5652, 0.3475, 0.4769], ["O", 0.3401, 0.4681, 0.485], ["O", 0.9133, 0.5889, 0.9823], ["O", 0.0158, 0.6842, 0.7337], ["O", 0.2676, 0.0751, 0.7401], ["Ca", 0.8483, 0.8296, 0.5273], ["Al", 0.1814, 0.9182, 0.1889], ["Ca", 0.0699, 0.0221, 0.4594], ["Al", 0.607, 0.9903, 0.6346], ["O", 0.6572, 0.0931, 0.5372], ["Al", 0.094, 0.7527, 0.6241], ["O", 0.4654, 0.6674, 0.617], ["N", 0.593, 0.0439, 0.7784], ["Ca", 0.9538, 0.0821, 0.0114], ["O", 0.0837, 0.9335, 0.076], ["O", 0.5169, 0.5569, 0.8348], ["Ca", 0.8503, 0.5641, 0.7127], ["Ca", 0.7189, 0.2063, 0.7831], ["Al", 0.1722, 0.3041, 0.9996], ["O", 0.0219, 0.8818, 0.5922], ["O", 0.7001, 0.8808, 0.1946], ["Ca", 0.9265, 0.3799, 0.938], ["O", 0.9461, 0.3669, 0.1448], ["O", 0.6845, 0.5583, 0.6201]]}, "run_times": ["r²SCAN and HSE06 on the channel's crystal in our DFT code (4 atoms): 11 s on 16 vCPUs (Intel Xeon).", "melt, quench and vibrations of the glass with PET-MAD, 6 runs (113 atoms): 2,043 to 2,479 s each on 4 vCPUs (AMD EPYC).", "r²SCAN relaxation of the glass in our DFT code, 6 runs (113 atoms): 117 to 490 s each on 16 vCPUs (Intel Xeon).", "levels of the glass in our DFT code, once with HSE06 and twice with dielectric-dependent PBE0, 6 runs (113 atoms): 355 to 992 s each on 16 vCPUs (Intel Xeon).", "melt and quench of the insulator on the channel with PET-MAD, 10 runs (302 atoms): 998 to 2,071 s each on 16 vCPUs (AMD EPYC, Intel Xeon).", "r²SCAN relaxation of the stack in our DFT code, 10 runs (392 atoms): 447 to 1,604 s each on 16 vCPUs (Intel Xeon)."]}